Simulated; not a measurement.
{"material": "amorphous Hf₄₆La₃₉Ta₁₅ oxide", "family": "optical oxide films and glasses", "design": {"base": "Hf", "second": "Ta", "second_percent": 15, "third": "La", "third_percent": 39, "fourth": null, "fourth_percent": 0}, "nominal_atomic_percent": {"Hf": 15.97, "La": 13.54, "O": 65.28, "Ta": 5.21}, "method": "One cell of this glass, which learned potentials quenched from the melt and DFT then relaxed. One cell's values scatter about the glass's. Springs kept the hot anions from pairing. So fast a quench leaves more disorder than a real glass has, and the composition may really crystallise or unmix. VASP then calculated the cells in r²SCAN+rVV10 at one k-point, without spin. A cell counts as relaxed if no force is over 0.15 eV/Å. A learned potential proposes how the ions follow a strain or a field, and directions in which it slides are pinned. That can leave one cell's modulus a fifth too high. The moduli are Voigt's averages, an upper bound. Neighbours are counted within 1.32 times the cation's usual distance to its three nearest anions, and their means are over the cations. The mean bond length averages each kind of bond's median. The formation energy is from the elements' crystals and molecules, whose runs had their own cutoff and k-meshes, with no correction. The electrons' responses are plain r²SCAN's. The spectrum is of independent electrons on a finer mesh, with the empty bands raised by HSE06's shift. Tauc's line is fitted where α is 30,000 to 200,000 per cm, and no gap is given where it ends well below the cells' lowest transitions. The index is at 633 nm, from ε∞ in a finite field, with that spectrum's dispersion.", "check_against_measurements": {"summary": "Against measurements on dense films and bulk glasses of oxides and oxynitrides, this method's mean error, and its root-mean-square error in a change, were: density 1% low and 5% (45 cases); Young's modulus 18% low and 21% (29 cases); index 1% high and 3% (34 cases); dielectric constant κ 3% low and 37% (76 cases); Tauc gap 13% low and 23% (31 cases, and 1 with no value). Over amorphous materials of all sorts, they were 1% high and 2% for 50 bond lengths, and 1% high and 13% for 53 coordination numbers. No formation energy or thermal conductivity was compared.", "properties": {"density": {"bar": "met", "least_change_taken_as_resolved": "12%"}, "Young's modulus": {"bar": "missed, with an error in a change of 21% (23% among films), against a bar of 11% and 64% for predicting no change", "least_change_taken_as_resolved": "26%"}, "refractive index": {"bar": "missed, with an error in a change of 4.1% among films, against a bar of 3.5% and 19% for predicting no change", "least_change_taken_as_resolved": "7%"}, "dielectric constant κ": {"bar": "missed, with an error in a change of 37% (45% among films), against a bar of 15% and 90% for predicting no change", "least_change_taken_as_resolved": "57%"}, "Tauc gap": {"bar": "missed, with an error in a change of 23%, against a bar of 9% and 39% for predicting no change", "least_change_taken_as_resolved": "26%"}, "mean bond length": {"bar": "missed, with an error in a change of 2.7% among films, against a bar of 2% and 22% for predicting no change", "least_change_taken_as_resolved": "4%"}, "mean coordination number": {"bar": "missed, with an error in a change of 13% (15% among films), against a bar of 10% and 69% for predicting no change", "least_change_taken_as_resolved": "17%"}}}, "known_limit": "In the comparison with measurements, five of nine films with much La or Zr had a calculated κ of 1.6 to 1.8 times the measured one, though two of LaLuO₃ had a third too little. So a rise in κ that comes from adding either may not be real.", "atoms_in_the_cell": {"Hf": 16, "La": 13, "O": 64, "Ta": 5}, "density_g_per_cm3": 7.876, "youngs_modulus_gpa": 105.008, "mean_coordination": 6.529, "mean_bond_length_angstrom": 2.264, "formation_energy_ev_per_atom": -3.657, "static_dielectric_constant": 20.872, "refractive_index": 2.063, "tauc_gap_ev": 5.412, "bulk_modulus_gpa": 92.286, "shear_modulus_gpa": 40.069, "electronic_dielectric_constant": 4.127, "hse06_gap_between_levels_at_gamma_ev": 4.939, "failures": [], "structure_from_the_learned_potential": {"cubic_cell_side_angstrom": 11.232, "positions_angstrom": {"Hf": [[1.628, 4.296, 0.127], [11.147, 5.928, 8.117], [2.159, 0.39, 5.953], [9.186, 8.089, 5.865], [8.636, 2.423, 3.542], [1.913, 10.652, 11.186], [7.408, 10.573, 8.407], [0.825, 3.285, 5.331], [9.917, 4.137, 10.63], [8.427, 8.699, 1.549], [6.269, 7.712, 3.692], [2.954, 0.311, 2.976], [8.36, 11.183, 5.587], [0.403, 2.246, 2.192], [3.951, 10.816, 8.728], [0.795, 7.254, 0.715]], "La": [[10.906, 10.125, 3.461], [4.249, 5.007, 6.404], [2.969, 7.496, 9.189], [7.778, 3.012, 8.116], [5.014, 8.637, 0.675], [7.609, 6.704, 9.291], [10.377, 6.018, 3.279], [3.291, 5.309, 2.94], [2.186, 8.164, 5.485], [11.04, 9.51, 8.582], [1.357, 2.003, 9.021], [6.825, 5.05, 1.733], [5.052, 1.67, 0.298]], "O": [[4.87, 8.721, 4.73], [1.203, 0.364, 1.756], [4.574, 7.29, 7.243], [5.827, 0.331, 9.127], [0.301, 7.321, 9.941], [5.406, 6.33, 10.337], [3.843, 9.815, 6.94], [6.778, 8.66, 8.214], [11.048, 5.313, 0.752], [3.786, 10.753, 1.332], [2.095, 10.131, 4.125], [7.287, 0.808, 0.382], [8.108, 7.094, 2.777], [0.204, 0.123, 10.347], [9.424, 10.519, 1.404], [2.057, 9.848, 9.231], [7.558, 8.138, 11.161], [3.16, 0.724, 10.296], [8.261, 0.955, 7.402], [1.355, 7.239, 7.499], [6.54, 10.488, 6.447], [8.878, 10.627, 9.827], [7.106, 7.804, 5.642], [6.695, 2.73, 2.679], [8.457, 4.462, 3.366], [2.617, 3.871, 5.008], [8.278, 5.081, 11.217], [4.088, 0.657, 4.731], [4.825, 4.142, 0.814], [10.807, 3.415, 3.686], [9.145, 9.822, 7.008], [5.12, 6.878, 2.236], [0.212, 4.746, 6.535], [9.096, 6.048, 5.391], [1.384, 6.579, 2.613], [7.115, 0.945, 4.3], [5.834, 3.468, 9.532], [1.875, 3.587, 1.992], [10.448, 8.066, 1.723], [4.223, 1.93, 2.544], [0.271, 2.716, 0.164], [3.508, 5.153, 8.637], [9.149, 2.307, 10.134], [9.72, 7.374, 7.759], [8.309, 3.16, 5.574], [6.623, 9.22, 2.343], [0.829, 1.822, 6.672], [8.813, 9.568, 4.405], [0.54, 4.432, 9.505], [3.06, 1.074, 7.619], [0.951, 10.228, 6.569], [6.155, 5.612, 4.271], [2.094, 8.759, 0.551], [9.59, 1.945, 1.75], [3.356, 6.392, 4.864], [6.903, 5.044, 7.045], [1.459, 1.471, 4.063], [2.599, 6.048, 0.069], [10.915, 8.006, 4.783], [9.329, 4.86, 8.809], [9.753, 0.878, 4.427], [3.034, 3.263, 10.389], [5.502, 3.213, 5.288], [4.491, 9.183, 9.821]], "Ta": [[7.623, 4.918, 5.287], [5.469, 1.886, 4.059], [9.048, 0.653, 0.057], [5.523, 8.769, 6.53], [4.55, 4.644, 10.162]]}}, "structure_relaxed_by_dft": {"cubic_cell_side_angstrom": 11.159, "positions_angstrom": {"Hf": [[1.587, 4.247, 0.147], [11.06, 5.878, 8.069], [2.173, 0.357, 5.925], [9.092, 8.005, 5.835], [8.577, 2.396, 3.478], [1.94, 10.579, 11.112], [7.398, 10.493, 8.348], [0.827, 3.227, 5.299], [9.832, 4.068, 10.549], [8.39, 8.666, 1.573], [6.214, 7.683, 3.675], [2.968, 0.292, 2.957], [8.331, 11.123, 5.538], [0.392, 2.191, 2.2], [3.965, 10.875, 8.656], [0.801, 7.196, 0.736]], "La": [[10.889, 10.031, 3.491], [4.216, 4.958, 6.405], [2.927, 7.52, 9.152], [7.664, 2.945, 8.079], [5.03, 8.594, 0.637], [7.53, 6.616, 9.202], [10.319, 5.96, 3.296], [3.324, 5.216, 2.921], [2.158, 8.06, 5.446], [10.957, 9.398, 8.511], [1.285, 1.976, 8.965], [6.781, 5.064, 1.712], [5.104, 1.703, 0.311]], "O": [[4.797, 8.687, 4.685], [1.225, 0.33, 1.756], [4.431, 7.31, 7.184], [5.848, 0.454, 8.993], [0.286, 7.247, 9.894], [5.314, 6.371, 10.271], [3.781, 9.875, 6.854], [6.69, 8.612, 8.153], [10.949, 5.276, 0.749], [3.789, 10.671, 1.304], [2.132, 10.026, 4.096], [7.311, 0.775, 0.299], [8.069, 7.06, 2.793], [0.136, 0.099, 10.367], [9.41, 10.463, 1.442], [2.032, 9.893, 9.133], [7.525, 8.04, 11.125], [3.163, 0.765, 10.251], [8.289, 0.93, 7.364], [1.282, 7.275, 7.48], [6.496, 10.456, 6.391], [8.85, 10.438, 9.766], [7.013, 7.762, 5.622], [6.639, 2.693, 2.601], [8.372, 4.428, 3.351], [2.653, 3.754, 4.997], [8.167, 4.982, 11.098], [4.085, 0.661, 4.718], [4.775, 4.134, 0.842], [10.717, 3.386, 3.671], [9.053, 9.73, 6.969], [5.082, 6.853, 2.205], [0.267, 4.753, 6.455], [9.003, 5.975, 5.391], [1.401, 6.503, 2.61], [7.086, 0.923, 4.234], [5.758, 3.522, 9.469], [1.84, 3.542, 2.01], [10.418, 8.037, 1.752], [4.177, 1.935, 2.534], [0.265, 2.66, 0.167], [3.409, 5.158, 8.585], [9.153, 2.234, 9.979], [9.609, 7.307, 7.737], [8.268, 3.095, 5.543], [6.59, 9.2, 2.347], [0.781, 1.788, 6.651], [8.746, 9.484, 4.379], [0.523, 4.371, 9.434], [3.044, 1.182, 7.564], [0.889, 10.156, 6.469], [6.085, 5.584, 4.226], [2.139, 8.663, 0.475], [9.515, 1.967, 1.69], [3.353, 6.298, 4.841], [6.825, 5.022, 7.032], [1.445, 1.418, 4.056], [2.607, 5.972, 0.068], [10.841, 7.908, 4.784], [9.258, 4.807, 8.731], [9.724, 0.859, 4.345], [2.999, 3.249, 10.322], [5.563, 3.223, 5.264], [4.477, 9.237, 9.723]], "Ta": [[7.53, 4.837, 5.257], [5.447, 1.881, 4.029], [9.109, 0.6, 0.016], [5.444, 8.766, 6.487], [4.448, 4.673, 10.125]]}}, "run_times": ["melt and quench on the learned potential PET-MAD-S 1.6 (with VASP's single points, to correct its pressure), 6 runs (98 to 103 atoms): 4,808 to 5,648 s each on 4 vCPUs (Intel Xeon).", "r²SCAN+rVV10 relaxation in VASP, 6 runs (98 to 103 atoms): 668 to 6,253 s each on 16 vCPUs (AMD EPYC).", "r²SCAN response to a field in VASP, 4 runs (98 to 101 atoms): 3,269 to 5,103 s each on 16 vCPUs (AMD EPYC).", "r²SCAN+rVV10 force constants in VASP, 4 runs (98 to 101 atoms): 1,169 to 1,906 s each on 16 vCPUs (AMD EPYC, Intel Xeon).", "r²SCAN+rVV10 elastic constants in VASP, 6 runs (98 to 103 atoms): 1,565 to 2,874 s each on 16 vCPUs (AMD EPYC, Intel Xeon).", "HSE06 levels in VASP, 4 runs (98 to 101 atoms): 478 to 561 s each on 16 vCPUs (AMD EPYC).", "r²SCAN optical spectrum in VASP, 4 runs (98 to 101 atoms): 991 to 1,657 s each on 16 vCPUs (AMD EPYC, Intel Xeon).", "r²SCAN response to a field in VASP (again, by damped steps, as the Born charges had missed their sum rule) (98 atoms): 5,458 s on 16 vCPUs (AMD EPYC)."]}